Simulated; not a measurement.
{"material": "amorphous Co₈₈P₁₂", "nominal_atomic_percent": {"Co": 88.0, "P": 12.0}, "how_its_cells_were_made": "The learned potential PET-OMat-S 1.0 cooled 4 melts of about 100 atoms (starting temperature 1600 to 1800 K) at 18 to 20 K/ps, with its pressure corrected to DFT's, to 45% of their starting temperature, and then to 300 K in a few ps. VASP, in r²SCAN at one k-point, with collinear spin from a ferromagnetic start, then relaxed each glass's atoms and volume at 0 K. So fast a quench leaves more disorder than a real glass has, and the composition may really crystallise or unmix.", "cell": "Number 2 of 4. One cell's values scatter about the glass's.", "atoms_in_the_cell": {"Co": 88, "P": 12}, "structure": {"method": "A learned potential's quench, relaxed in r²SCAN by VASP.", "cubic_cell_side_angstrom": 10.297, "positions_angstrom": {"Co": [[6.25, 7.44, 4.85], [6.43, 2.95, 0.69], [8.79, 3.81, 8.32], [1.45, 7.4, 4.62], [3.33, 3.98, 4.04], [10.04, 9.13, 5.15], [8.25, 2.0, 9.79], [1.24, 4.83, 5.31], [2.74, 8.19, 2.77], [0.85, 0.52, 6.66], [7.25, 0.06, 7.84], [6.06, 0.89, 9.9], [3.74, 8.05, 5.25], [4.16, 4.73, 7.98], [9.08, 2.31, 2.13], [8.3, 4.45, 0.31], [0.14, 3.06, 0.36], [4.83, 6.55, 9.35], [1.26, 9.79, 9.02], [7.33, 7.01, 9.87], [2.14, 2.16, 5.38], [9.18, 3.69, 4.2], [5.63, 1.66, 2.79], [8.37, 8.04, 3.64], [5.72, 8.82, 6.69], [2.96, 1.81, 2.97], [9.66, 6.06, 4.13], [9.03, 6.27, 8.47], [0.88, 1.17, 2.3], [2.26, 3.56, 9.33], [7.21, 5.21, 5.01], [0.34, 2.27, 8.46], [4.25, 9.97, 3.76], [1.62, 5.57, 3.03], [1.04, 3.22, 3.48], [1.28, 6.85, 1.07], [6.26, 5.61, 1.13], [0.19, 5.33, 10.07], [6.54, 6.2, 7.34], [4.68, 5.48, 5.63], [1.86, 1.44, 0.13], [9.8, 8.18, 10.23], [5.36, 5.35, 3.35], [5.09, 7.84, 2.94], [1.65, 8.68, 6.61], [9.53, 8.82, 7.6], [3.67, 6.18, 1.54], [6.68, 2.36, 7.97], [7.27, 8.48, 1.57], [8.31, 7.31, 5.99], [0.71, 4.85, 7.83], [2.56, 5.87, 9.58], [2.5, 6.28, 6.88], [6.18, 1.01, 5.77], [9.27, 10.01, 2.69], [1.81, 10.0, 4.33], [0.03, 2.96, 6.18], [2.29, 3.82, 1.46], [7.72, 9.55, 5.45], [4.88, 0.51, 7.8], [7.82, 2.98, 5.97], [9.1, 5.01, 6.31], [7.95, 9.54, 9.91], [4.12, 1.93, 0.88], [9.83, 0.55, 0.47], [5.14, 9.85, 1.38], [7.31, 3.84, 2.75], [10.14, 1.26, 4.41], [8.94, 6.63, 1.53], [3.09, 8.21, 0.15], [3.4, 0.05, 6.1], [10.03, 4.64, 2.07], [5.62, 8.93, 9.25], [4.57, 2.56, 9.0], [7.43, 0.69, 1.55], [6.45, 4.55, 9.13], [8.86, 1.04, 6.46], [7.78, 1.53, 3.99], [3.44, 8.67, 8.06], [0.21, 6.84, 6.5], [3.64, 0.13, 9.72], [5.83, 3.27, 4.61], [1.1, 9.29, 1.28], [1.06, 7.39, 8.67], [4.38, 2.7, 6.59], [4.34, 4.38, 0.11], [6.6, 9.76, 3.48], [2.6, 1.46, 7.99]], "P": [[4.73, 3.68, 2.19], [4.25, 1.67, 4.69], [3.01, 10.23, 1.81], [7.47, 8.12, 7.98], [0.18, 7.9, 2.83], [4.54, 7.01, 7.18], [6.09, 4.11, 6.76], [7.38, 6.19, 3.06], [5.3, 7.69, 0.79], [2.42, 3.69, 7.02], [3.49, 6.32, 3.91], [9.47, 0.43, 8.58]]}}, "density": {"method": "The volume that VASP's r²SCAN gave after the learned potential's quench.", "known_error": "Against 31 measured amorphous metals it was 3% high on average, and its root-mean-square error in a change was 9%.", "g_per_cm3": 8.45}}